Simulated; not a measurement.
{"formula": "ScFeRh2", "space_group": "P4/mmm", "property": "Bader charges", "method": {"name": "r²SCAN, with Bader's analysis of the density", "program": "our DFT code", "known_error": "In our tests on over 100 crystals, our DFT code's and VASP's mean charges of an element differed by 0.01 e in the median, and by about 0.3 e at most, in perchlorates, where our DFT code's match a calculation with all the electrons."}, "notes": ["A Bader charge is not an oxidation state: in a salt it's usually smaller, and in an alloy it also counts how the atoms share the space.", "Our own script averages the atoms' charges, and gives any maximum of the density on a bond between two like atoms of a non-metal or metalloid to those atoms.", "Electrons between the atoms, as in an electride, count as an atom's unless the density has a maximum there.", "The remaining notes are on the crystal's structure and ground state.", "r²SCAN puts the magnetic metals Cr, Fe and Co too low in energy beside many of their compounds, so one that has been made can seem unstable, most of all where that element is among its competing phases.", "r²SCAN can give a metal moments that are too large, or that the real one lacks, and can choose the wrong order."], "caution": "The crystal's structure or ground state is in some doubt; see the notes after the results.", "values": {"mean_charges_e": {"Sc": 1.58, "Fe": 0.55, "Rh": -1.06}, "mean_basin_volumes_Å3": {"Sc": 9.3, "Fe": 11.7, "Rh": 19.1}}, "structure": {"cell": {"a": 4.301, "c": 3.196}, "sites": [["Sc", "1a", 0, 0, 0], ["Fe", "1c", 0.5, 0.5, 0], ["Rh", "2e", 0, 0.5, 0.5]], "relaxed_in": "r²SCAN", "starting_structure": "a calculated one from the Alexandria database"}, "ground_state": {"method": "r²SCAN", "program": "our DFT code", "energy_above_hull_meV_per_atom": 35, "magnetic_order": "antiferromagnetic", "kind_of_order_is_decided_in_this_method": false}, "notes_on_the_results": {"notes": ["The remaining notes are on the crystal's structure and ground state.", "The magnetic order is undecided, since the lowest states are too close to rank with confidence."]}, "run_times": {"this_property": ["Our DFT code, r²SCAN single point with Bader charges (8 atoms, 1,782 k-points, spin-polarised): 21 s on 16 vCPUs (AMD EPYC)."]}}